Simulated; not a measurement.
{"formula": "Ti3Ge", "space_group": "Pmmn", "property": "Bader charges", "method": {"name": "r²SCAN, with Bader's analysis of the density", "program": "our DFT code", "known_error": "In our tests on over 100 crystals, our DFT code's and VASP's mean charges of an element differed by 0.01 e in the median, and by about 0.3 e at most, in perchlorates, where our DFT code's match a calculation with all the electrons."}, "notes": ["Sites are numbered by element in the order of the structure's list, and are given only where an element's atoms differ by 0.05 e or more.", "A Bader charge is not an oxidation state: in a salt it's usually smaller, and in an alloy it also counts how the atoms share the space.", "Our own script averages the atoms' charges, and gives any maximum of the density on a bond between two like atoms of a non-metal or metalloid to those atoms.", "Electrons between the atoms, as in an electride, count as an atom's unless the density has a maximum there."], "caution": "The crystal's structure or ground state is in some doubt; see the notes after the results.", "values": {"mean_charges_e": {"Ti": 0.62, "Ge": -1.85}, "charges_of_unlike_sites_e": {"Ti1": 0.73, "Ti2": 0.56}, "mean_basin_volumes_Å3": {"Ti": 13.5, "Ge": 23.4}}, "structure": {"origin_choice": 2, "cell": {"a": 4.533, "b": 5.447, "c": 5.18}, "sites": [["Ti", "2a", 0.25, 0.25, 0.1212], ["Ti", "4e", 0.25, 0.0017, 0.6471], ["Ge", "2b", 0.25, 0.75, 0.1692]], "relaxed_in": "r²SCAN", "starting_structure": "a calculated one from the Open Quantum Materials Database"}, "ground_state": {"method": "r²SCAN", "program": "our DFT code", "energy_above_hull_meV_per_atom": 66, "magnetic_order": "antiferromagnetic", "kind_of_order_is_decided_in_this_method": false}, "notes_on_the_results": {"notes": ["The remaining notes are on the crystal's structure and ground state.", "Another structure of this formula, one built by analogy in space group P4_2/n, lies 60 meV per atom below the crystal.", "Another structure of this formula, one from the Materials Project in space group I-4, lies 50 meV per atom below the crystal.", "The magnetic order is undecided, since the lowest states are too close to rank with confidence. Only some starts reach its moments, and DFT often gives such a metal moments that the real one lacks, so this one's may not be real."]}, "run_times": {"this_property": ["Our DFT code, r²SCAN single point with Bader charges (8 atoms, 672 k-points, spin-polarised): 57 s on 16 vCPUs (AMD EPYC)."]}}